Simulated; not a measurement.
{"formula": "Ti3GeO7", "space_group": "P2_1/m", "property": "refractive index and optical absorption", "method": {"name": "r²SCAN+U by independent particles, moved to HSE06's gap, without excitons, local fields, phonons or spin–orbit coupling", "program": "dft", "known_error": "In our tests on 54 crystals with direct gaps over 1.2 eV, it missed the refractive index measured below the gap by 3% on average, while Abbe numbers were about a quarter too high, and absorption near the edge was often only half the measured."}, "notes": ["The onsets share the error of HSE06's gap. In our tests on 25 oxides of early transition metals to which it gave 2 to 4 eV, HSE06 missed the measured gap, mostly an edge of absorption, by 0.4 eV on average, and was usually too wide.", "Coordinates of k are in the reciprocal axes of the conventional cell.", "The remaining notes are on the crystal's structure and ground state.", "In our tests on oxides, the gap in r²SCAN with a U missed measured ones by 0.5 eV on average, and was about as often too wide as too narrow."], "structure": {"cell": {"a": 6.537, "b": 3.753, "c": 10.677, "beta": 96.82}, "sites": [["Ti", "2e", 0.0502, 0.25, 0.3936], ["Ti", "2e", 0.193, 0.25, 0.0642], ["Ti", "2e", 0.7417, 0.25, 0.1603], ["Ge", "2e", 0.4714, 0.25, 0.6206], ["O", "2e", 0.0639, 0.25, 0.2171], ["O", "2e", 0.2438, 0.25, 0.8803], ["O", "2e", 0.3475, 0.25, 0.4555], ["O", "2e", 0.4539, 0.25, 0.1275], ["O", "2e", 0.7451, 0.25, 0.334], ["O", "2e", 0.8565, 0.25, 0.9827], ["O", "2e", 0.9681, 0.25, 0.5738]], "relaxed_in": "r²SCAN+U (U = 1.4 eV on Ti)", "starting_structure": "a guess, made by putting other elements into another crystal's structure, and relaxing or resizing it with learned potentials"}, "values": {"refractive_index_at_long_wavelengths": 2.33, "electronic_permittivity": 5.41, "refractive_index_at_589_nm": 2.43, "refractive_index_at_589_nm_by_polarisation": {"perpendicular to the ab plane": 2.39, "along a": 2.45, "along b": 2.46}, "birefringence_at_long_wavelengths": 0.05, "birefringence_at_589_nm": 0.066, "abbe_number": 16, "onset_of_direct_absorption_at_1_per_μm_eV": 3.3, "onset_above_band_gap_eV": 0.35, "onset_of_direct_absorption_at_10_per_μm_eV": 4.09, "direct_absorption_at_589_nm_per_μm": 0, "efficiency_of_an_ideal_solar_cell_0.5_μm_thick_by_direct_absorption_percent": 1.9}, "ground_state": {"method": "r²SCAN+U", "program": "dft", "energy_above_hull_meV_per_atom": 83, "magnetic_order": "none"}, "notes_on_the_results": {"notes": ["Every transition is moved up by 0.75 eV, which makes the least direct gap 3.28 eV, as in HSE06. The band gap in HSE06 is 2.95 eV, and without phonons nothing is absorbed between the two.", "The transition across r²SCAN+U's least direct gap, at a point near k = (0.17, 0.4, −0.39), is weak: its Kane energy 2|p|²/m is 0.03 eV, as a mean over polarisations. The first transition at that point whose mean Kane energy is 1 eV or more lies 2.34 eV higher.", "Some polarisation reaches 1 per μm at 3.28 eV, and at 3.37 eV all of them do, a spread of 0.08 eV. The first polarisation lies at 32° from c and the last at 46° from a, 84° apart.", "Up to 10 eV, the mean ε₂, smoothed, has peaks of 8.1 at 5.7 eV and 7.6 at 8.5 eV.", "Sunlight (AM1.5G) offers 2.1 mA/cm² above the band gap of 2.95 eV, of which a film 500 nm thick on a mirror, with no reflection at its front, absorbs 0.8 by direct transitions. With only the radiative loss of a perfect absorber with that gap, a film's efficiency would be 1.9%. With so indirect a gap a real film also absorbs with a phonon's help, as silicon does, and could be far more efficient."]}, "run_times": {"this_property": ["HSE06 single point with band energies (22 atoms, 36 k-points, bands at 5 k-points): 29 s on 16 vCPUs (AMD EPYC).", "r²SCAN+U single point with independent-particle optics, 2 runs (22 atoms, 150 k-points): 21 s (1 k-point for the optics, 63 empty bands) and 7.4 min (90 empty bands) on 16 vCPUs (AMD EPYC).", "Together these used 2.2 vCPU-hours."]}}